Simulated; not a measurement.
{"formula": "Hf2TiNi4Sb4", "space_group": "I-42m", "property": "dielectric response", "method": {"name": "r²SCAN perturbation theory, at 0 K", "program": "dft"}, "notes": ["In our tests on crystals that have gaps under 1.5 eV and no Pb or Bi, the electronic permittivity was up to 40% off.", "The indices and the reflectance, at normal incidence, hold well below the gap and above the vibrations, and the polarisability is by Clausius and Mossotti's relation. A single permittivity is a mean over directions, and the single index and the reflectance follow from the mean electronic permittivity. The principal indices are listed lowest first, and the birefringence is their spread.", "Tensors have x along a and y in the plane of a and b, and a Born tensor is that of the atom at its site's listed position, with a row for each direction of the field. An element's sites are numbered in the structure's order.", "The listed frequencies are harmonic, at Γ and transverse, with each degenerate set given once. Stability away from Γ wasn't calculated.", "The static permittivity is for a cell that keeps its shape, so it leaves out any part from a piezoelectric strain.", "The values leave out spin–orbit coupling."], "caution": "Some of these results are doubtful; see the notes after them.", "values": {"static_permittivity": 22.6, "electronic_permittivity": 18.4, "ionic_permittivity": 4.15, "refractive_index": 4.29, "principal_refractive_indices": [4.245, 4.316, 4.316], "birefringence": 0.072, "reflectance_below_the_gap": 0.387, "electronic_polarisability_Å3_per_formula_unit": 43.2, "static_permittivity_tensor": [[22.7, 0, 0], [0, 22.7, 0], [0, 0, 22.3]], "electronic_permittivity_tensor": [[18.6, 0, 0], [0, 18.6, 0], [0, 0, 18.0]], "born_charges_e": [{"site": "Hf", "mean": 2.62, "tensor": [[2.52, 0.54, 0], [-0.54, 2.52, 0], [0, 0, 2.82]]}, {"site": "Ti", "mean": 2.61, "tensor": [[2.88, 0, 0], [0, 2.88, 0], [0, 0, 2.07]]}, {"site": "Ni", "mean": -3.16, "tensor": [[-3.18, 0.2, -0.1], [0.2, -3.18, -0.1], [-0.56, -0.56, -3.12]]}, {"site": "Sb1", "mean": 1.07, "tensor": [[1.32, 0, 0], [0, 1.03, 0], [0, 0, 0.84]]}, {"site": "Sb2", "mean": 1.33, "tensor": [[1.22, -0.02, 0], [-0.02, 1.22, 0], [0, 0, 1.55]]}], "infrared_active_frequencies_cm-1": [97, 108, 112, 126, 164, 171, 194, 203, 213, 224, 229, 236, 246, 257], "permittivity_that_each_adds": [0.01, 0.0, 0.04, 0.0, 0.15, 0.0, 0.53, 0.02, 0.2, 0.13, 0.29, 0.94, 0.75, 1.07], "other_optical_frequencies_cm-1": [112, 141, 166, 219, 220, 229, 243], "highest_polar_longitudinal_frequency_cm-1": 272}, "structure": {"cell": {"a": 5.988, "c": 11.842}, "sites": [["Hf", "4d", 0, 0.5, 0.25], ["Ti", "2a", 0, 0, 0], ["Ni", "8i", 0.2344, 0.2344, 0.1264], ["Sb", "4c", 0, 0.5, 0], ["Sb", "4e", 0, 0, 0.2637]], "relaxed_in": "r²SCAN", "starting_structure": "a calculated one from the Open Quantum Materials Database"}, "ground_state": {"method": "r²SCAN", "program": "dft", "energy_above_hull_meV_per_atom": 9, "magnetic_order": "none"}, "notes_on_the_results": {"notes": ["The k-mesh may be coarse for the vibrations. It wasn't refined further, since a small error in their forces would change the static permittivity by under 4%.", "The least direct gap is only 0.92 eV in r²SCAN, whose gaps are usually too narrow, so the electronic permittivity and the figures that grow with it may be too large. In our tests r²SCAN's ε∞ was 7% above measurement in GaAs, but 29% in Cu₂O, whose band edge has d states.", "Of the 4.15 that the ions add to the mean permittivity, 1.07 comes from the vibration at 257 cm⁻¹ (kinetic energy 68% Ti, 20% Ni and 11% Sb), 0.94 from that at 236 cm⁻¹ (69% Ni, 20% Sb and 10% Hf) and 0.75 from that at 246 cm⁻¹ (47% Ti, 42% Ni and 11% Sb). The lowest vibration that adds 0.1 or more is at 164 cm⁻¹ (45% Ni, 32% Hf and 21% Sb), and adds 0.15. The polar vibrations' mean frequency, weighted by what each adds and taken over inverse squares, is 228 cm⁻¹. That leaves out those under 164 cm⁻¹, which together add only 0.06.", "The lowest optical vibration's kinetic energy is 56% Hf and 41% Sb, and the highest one's 68% Ti, 20% Ni and 11% Sb.", "The remaining notes are on the crystal's structure and ground state.", "Without spin–orbit coupling, a narrow gap in r²SCAN of a compound of Sb, Te, Hg or Tl can be too wide as well as too narrow."], "on_the_method": {"known_error": "In our tests against measurements, in r²SCAN, electronic permittivities over 5, in transition metals' compounds, were typically 16% too high (12 crystals), and static ones from 20 to 40 were 16% off (20, mostly measured at room temperature)."}}, "run_times": {"this_property": ["r²SCAN DFPT Γ-point phonons, permittivity and Born charges with their ground state (11 atoms, 147 k-points, further k-points of its own for the field's response): 1.7 min on 16 vCPUs (Intel Xeon)."]}}